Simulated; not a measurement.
{"formula": "CaZn(CO3)2", "space_group": "R-3", "property": "point defect", "of": {"defect": "Li on Zn's site"}, "method": {"name": "HSE06 supercell at one k-point, with the atoms held where r²SCAN left them after a search in PBEsol, and corrected for its size", "program": "VASP 6.6.1, with our DFT code for the band gap and the permittivities, and pydefect 0.10.1 for the correction", "known_error": "Only two deep acceptors' levels were checked, which were 0.06 and 0.13 eV deeper than measured; it binds localised holes less deeply than our study in r²SCAN, by up to 2 eV in the widest gaps."}, "notes": ["Charges from +1 to −1 were calculated, in a supercell of 80 atoms whose images lie 9.6 Å apart. There, at one mean-value k-point, away from Γ, VASP relaxed eight defect structures with PBEsol, and then, with r²SCAN, the best at each charge that the defect held. A relaxation stops, often at its first step in the second functional, once it is predicted to gain under 4 meV more in the first or 8 meV in the second, and that gain is counted. One that runs out of steps may have up to 50 meV left. The size correction (after Kumagai and Oba) uses a static permittivity of 8.0 to 9.9 by axis.", "Only the nearest neighbours are listed, so longer bonds may be left out.", "The remaining notes are on the crystal's structure and ground state.", "The gap in r²SCAN is typically 20 to 30% too narrow, by our tests."], "caution": "Some of these results are doubtful; see the notes after them.", "structure": {"cell": {"a": 4.812, "c": 16.017}, "sites": [["Ca", "3a", 0, 0, 0], ["Zn", "3b", 0, 0, 0.5], ["C", "6c", 0, 0, 0.2423], ["O", "18f", 0.0275, 0.2799, 0.2436]], "relaxed_in": "r²SCAN", "starting_structure": "a calculated one from the Materials Project"}, "values": {"host_band_gap_eV": 6.18, "stable_charges": [0, -1], "further_charges_may_be_stable": true, "transition_levels": [{"charges": "0/-1", "above_valence_band_eV": null, "below_conduction_band_eV": null}]}, "ground_state": {"method": "r²SCAN", "program": "our DFT code", "energy_above_hull_meV_per_atom": 1, "magnetic_order": "none"}, "notes_on_the_results": {"notes": ["VASP then ran HSE06 on three of the defect's structures and on the perfect cell, with the atoms held. Those are the states that were stable in r²SCAN or might become so, and the hybrid hasn't tested any other charge. The valence-band top is the perfect cell's highest level, moved by r²SCAN's step from its k-point to the true top, and the gap of 6.2 eV is HSE06's by our DFT code.", "As the Fermi level rises through the gap, the defect's charge goes from 0 to −1. (0/−1) isn't settled: at a charge of 0, the study in r²SCAN, with self-interaction taken out, traps its hole, and the hybrid binds it less than that study does, and by under 0.6 eV if at all, on a structure from that study. It isn't known whether the defect can turn positive.", "Counting from the valence-band top, the study from r²SCAN's energies, in the same gap, has (0/−1) at 1.45 eV. That study's energy at a charge of 0 isn't plain r²SCAN's, whose self-interaction tends to spread a carrier. The trapped hole's energy is taken from its orbital, as calculated in the same structure without that carrier.", "At a charge of −1, it has 6 O at 2.12 to 2.15 Å, where Zn had 6 O at 2.10 Å.", "With self-interaction taken out, the study in r²SCAN traps a hole 1.45 eV from the valence-band top, at a charge of 0. Methods can differ by half an eV or more on such a carrier, even on one structure.", "These further numbers aren't settled. A state at a charge of 0 isn't counted, since a carrier is bound less than in r²SCAN with its self-interaction taken out. If it is counted, then by HSE06's own states, at 0 and −1, (0/−1) lies 0.51 eV above the valence-band top.", "No starting structure put a second hole into the first one's distortion, so a state with two may lie lower than any here, which would deepen its level or add one.", "HSE06 often makes so wide a gap too narrow, by a few tenths of an eV or, in the widest, by over 2 eV, so levels may lie further from one edge or both than is given, and one just inside the true gap may be missed."]}, "run_times": {"this_property": ["Our DFT code, r²SCAN single point (10 atoms, 98 k-points): 5 s on 4 vCPUs (AMD EPYC).", "Our DFT code, HSE06 single point with band energies (10 atoms, 4×4×4 k-mesh, bands at 2 k-points): 18 s on 16 vCPUs (AMD EPYC).", "Our DFT code, r²SCAN single point with band energies (10 atoms, 196 k-points, bands at 4 k-points): 7 s on 4 vCPUs (AMD EPYC).", "Our DFT code, r²SCAN DFPT Γ-point phonons, permittivity and Born charges with their ground state (10 atoms, 98 k-points, further k-points of its own for the field's response): 14 s on 16 vCPUs (AMD EPYC).", "pydefect, finite-size charge corrections, 15 runs: 2 to 3 s each on 4 vCPUs (AMD EPYC), summing to 33 s.", "Its runs, timed or not, include those on the perfect crystal, and the semilocal search for the defect's structures."]}}